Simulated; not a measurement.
{"reaction": "Si(OMe)3(StBu) → Si(OMe)3(SH) + Me2C=CH2", "what": "Loss of an alkene from StBu in (tert-butanethiolato)trimethoxysilane, in the gas", "ligands": {"OMe": "methoxo", "StBu": "tert-butanethiolato", "SH": "sulfanyl"}, "about": "Each species is calculated as one uncharged molecule in vacuum, in its lowest form found, whatever its form in a real solid, liquid or vapour. Molecules are chosen to fill series, and some have never been made.", "series": ["Loss of an alkene from X in Si(OMe)3X, in the gas", "Loss of an alkene from StBu in Si(StBu)Z3, in the gas"], "method": {"program": "The DFT code, in Gaussian basis sets, with all electrons and scalar relativity (X2C).", "structures": "Shapes, conformers and spins were searched with the learned potential OrbMol-v2. The lowest few of each spin were then relaxed in PBE0-D3(BJ), which also gave the harmonic vibrations. That used x2c-TZVPPall on C and H, and the energies' basis on other atoms.", "energies": "Single points on those structures, each with a search for lower electronic states, in x2c-TZVPPall (quadruple zeta from K on) with added diffuse functions, and with no counterpoise correction. Open shells are unrestricted, and so is a singlet where that lowers it. Each species has the spin that is lowest in ωB97M-V, which is the main method. ωB97M(2) is a double hybrid.", "CCSD(T)": "On restricted Hartree–Fock orbitals, in x2c-TZVPPall, plus MP2's change on going to x2c-QZVPPall with added diffuse functions. Hf to Hg instead have cc-pwCVTZ-PP and cc-pwCVQZ-PP, with core potentials. The valence is correlated, with any shells just under it, and the rest is frozen. It isn't extrapolated to a complete basis.", "thermal_terms": "An ideal gas at 1 bar, of rigid rotors with PBE0-D3(BJ)'s unscaled harmonic vibrations. The entropy of modes under about 100 cm⁻¹ is damped by Grimme's formula. Only one conformer counts, so entropies and free energies of floppy molecules are rough. All the methods share these terms, and the spin–orbit shift.", "charges_and_bond_orders": "Intrinsic charges and spin populations come from the DFT code's own form of intrinsic atomic orbitals, and bond orders are Wiberg–Mayer indices in similar orbitals.", "spin_orbit_coupling": "Only degenerate radicals' first-order lowering is counted, from their PBE0 orbitals, or for a free atom from the DFT code's built-in PBE atom."}, "check_against_measurements": "This kind of step is unchecked, as the check had no such case. On 16 measured enthalpies of reductive elimination (of H2, CH4, SiH4 or a halogen, mostly from groups 13 and 14), ωB97M-V is off by a mean of 11 kJ/mol (3.7%), and passes the marks that were set beforehand.", "check_of_the_search": "Of 139 random reactions that were searched again, with 2.5 times the effort and other random starts, 0 of 263 species and 2 of 32 saddles came out over 4 kJ/mol lower. The largest fall in a barrier was 41 kJ/mol (13%). The reaction enthalpies moved by a mean of 0.1 kJ/mol (0.04%). That leaves out 1 whose repeat hadn't ended.", "products_less_reactants": {"enthalpy_at_298_K_kJ_per_mol": {"ωB97M-V": 75.8, "PBE0-D3(BJ)": 83.1, "r²SCAN-D4": 75.9, "ωB97M(2)": 78.7, "CCSD(T)": 75.5}, "agreement": "The 5 values agree on its sign. They span 8 kJ/mol, or 10% of ωB97M-V's.", "its_parts_kJ_per_mol": {"ωB97M-V electronic energy": 91.0, "spin–orbit shift": 0.0, "PBE0-D3(BJ) zero-point energy": -17.5, "heating to 298 K": 2.3}, "PBE0-D3(BJ)_entropy_at_298_K_J_per_mol_K": 195, "ωB97M-V_Gibbs_energy_at_1_bar_kJ_per_mol": {"298 K": 18, "500 K": -24, "700 K": -65}, "D3(BJ)_dispersion's_part_of_PBE0's_value_kJ_per_mol": 22.0}, "barrier": {"path": "One step, in the reactant's spin, in which a hydrogen moves from the alkyl group's second carbon to the ligand's donor atom, whose bond to that group breaks. No other mechanism was searched, and one may be faster.", "search": "It's the lowest found in 48 tries with the learned potential OrbMol-v2, refined in PBE0-D3(BJ). It was followed downhill to both sides in PBE0-D3(BJ) too.", "check_against_measurements": "This kind of step is unchecked, as the check had no such case. A check on 9 measured activation energies (of β-hydride elimination from alkyls of B, Al and Ga, and of the decay of SiH4, Si2H6 and GeH4) missed its marks, as only 5 gave a saddle in PBE0. With ωB97M-V added for such saddles, 9 of the same cases give one, and ωB97M-V is off by a mean of 10 kJ/mol (6.3%), and most on Si2H6, whose saddle lies under its products. Its changes between like molecules are 83% off, and too few are clear for a verdict.", "from_the_separate_reactants_to_the_saddle_without_tunnelling": {"enthalpy_at_298_K_kJ_per_mol": {"ωB97M-V": 206.2, "PBE0-D3(BJ)": 195.5, "r²SCAN-D4": 178.0, "ωB97M(2)": 215.4, "CCSD(T)": 220.5}, "agreement": "The 5 values agree on its sign. They span 42 kJ/mol, or 21% of ωB97M-V's.", "its_parts_kJ_per_mol": {"ωB97M-V electronic energy": 223.2, "spin–orbit shift": 0.0, "PBE0-D3(BJ) zero-point energy": -18.3, "heating to 298 K": 1.3}, "PBE0-D3(BJ)_entropy_at_298_K_J_per_mol_K": 15, "ωB97M-V_Gibbs_energy_at_1_bar_kJ_per_mol": {"298 K": 202, "500 K": 199, "700 K": 197}, "D3(BJ)_dispersion's_part_of_PBE0's_value_kJ_per_mol": 1.2}, "saddle_in_PBE0-D3(BJ)": {"imaginary_wavenumber_cm⁻¹": 800, "breaking": [{"bond": "C–H", "length_Å": 1.183, "order": 0.64}, {"bond": "S–C", "length_Å": 2.983, "order": 0.2}], "forming": [{"bond": "S–H", "length_Å": 2.055, "order": 0.18}], "moving_hydrogen's_intrinsic_charge_e": 0.26, "centre's_intrinsic_charge_e": 1.51, "atoms_Å": "Si 0.000 0.000 0.000; C -0.565 -2.455 -0.880; O 0.011 -1.642 0.114; H -1.644 -2.288 -0.952; H -0.118 -2.261 -1.861; H -0.390 -3.499 -0.614; C 0.064 0.138 2.664; O 0.673 0.479 1.437; H 0.114 -0.940 2.844; H -0.987 0.440 2.684; H 0.593 0.656 3.466; C -2.091 1.650 -0.413; O -1.594 0.401 -0.002; H -1.601 1.990 -1.331; H -1.942 2.410 0.361; H -3.162 1.551 -0.598; C 3.465 1.628 0.227; C 3.742 0.350 -0.318; C 4.411 0.244 -1.625; C 3.456 -0.865 0.453; S 1.071 0.762 -1.578; H 2.411 1.664 -0.308; H 4.030 2.460 -0.184; H 3.255 1.670 1.291; H 4.232 1.123 -2.242; H 5.491 0.198 -1.419; H 4.129 -0.661 -2.158; H 2.636 -0.702 1.152; H 3.258 -1.726 -0.181; H 4.361 -1.072 1.045"}}, "rates": {"method": "Transition-state theory for this one path, with no tunnelling or recrossing. It's capped where the step or its reverse would outrun the collisions of hard spheres 5 Å across. It's the forward rate alone, in the high-pressure limit, so a small molecule at a reactor's pressure can be far slower, and a surface far faster. The rates aren't checked against measurements, and an error of 10 kJ/mol changes one 8-fold at 300 °C. The methods share their entropies, whose error can be tenfold too, and isn't in the spread.", "200 °C": {"log10_of_the_rate_per_s": {"ωB97M-V": -9.0, "PBE0-D3(BJ)": -7.8, "r²SCAN-D4": -5.9, "ωB97M(2)": -10.0, "CCSD(T)": -10.6}, "spread_across_methods_in_powers_of_ten": 4.7, "in_ωB97M-V": {"set_by": "the saddle", "ΔH_kJ_per_mol": 206, "log10_of_the_prefactor_of_exp(−ΔH/RT)_per_s": 13.7}}, "300 °C": {"log10_of_the_rate_per_s": {"ωB97M-V": -5.0, "PBE0-D3(BJ)": -4.0, "r²SCAN-D4": -2.4, "ωB97M(2)": -5.8, "CCSD(T)": -6.3}, "spread_across_methods_in_powers_of_ten": 3.9, "in_ωB97M-V": {"set_by": "the saddle", "ΔH_kJ_per_mol": 206, "log10_of_the_prefactor_of_exp(−ΔH/RT)_per_s": 13.8}}, "400 °C": {"log10_of_the_rate_per_s": {"ωB97M-V": -2.1, "PBE0-D3(BJ)": -1.3, "r²SCAN-D4": 0.1, "ωB97M(2)": -2.8, "CCSD(T)": -3.2}, "spread_across_methods_in_powers_of_ten": 3.3, "in_ωB97M-V": {"set_by": "the saddle", "ΔH_kJ_per_mol": 206, "log10_of_the_prefactor_of_exp(−ΔH/RT)_per_s": 13.9}}}, "species": [{"species": "Si(OMe)3(StBu)", "name": "(tert-butanethiolato)trimethoxysilane", "formula": "C7H18O3SSi", "spin": "singlet", "starts_relaxed": {"by the learned potential": 40, "by DFT, until clearly higher": 2}, "in_PBE0-D3(BJ)": {"bonds_to_the_centre": [{"ligand": "OMe", "count": 3, "distances_Å": {"Si–O": 1.627}, "bond_order": 0.76, "relaxed_force_constant_N_per_m": 484, "ligand's_intrinsic_charge_e": -0.45}, {"ligand": "StBu", "count": 1, "distances_Å": {"Si–S": 2.113}, "bond_order": 0.94, "relaxed_force_constant_N_per_m": 251, "ligand's_intrinsic_charge_e": -0.22}], "angles_degrees": {"O–Si–O": [106, 113], "O–Si–S": [106, 110, 115]}, "centre's_charge_e": {"intrinsic": 1.57, "Bader": 3.15}, "dipole_moment_D": 0.85, "highest_filled_level_eV": -6.87, "orbital_gap_eV": 6.68, "zero_point_energy_kJ_per_mol": 665.1, "entropy_at_298_K_J_per_mol_K": 562, "strongest_harmonic_infrared_bands_[cm⁻¹,km/mol]": [[736, 186], [1137, 291], [1146, 287], [1215, 245], [3030, 183]], "atoms_Å": "Si 0.000 0.000 0.000; C -0.423 -2.525 -0.793; O -0.079 -1.610 0.224; H -1.467 -2.402 -1.093; H 0.214 -2.393 -1.673; H -0.282 -3.533 -0.403; C -0.162 0.231 2.664; O 0.414 0.641 1.439; H 0.012 -0.832 2.844; H -1.240 0.416 2.676; H 0.301 0.810 3.462; C -1.845 1.800 -0.786; O -1.476 0.465 -0.516; H -1.288 2.199 -1.638; H -1.666 2.445 0.079; H -2.909 1.814 -1.021; C 3.333 1.593 0.192; C 3.058 0.443 -0.764; C 3.992 0.519 -1.965; C 3.213 -0.897 -0.065; S 1.358 0.631 -1.491; H 3.230 2.553 -0.314; H 4.357 1.513 0.571; H 2.646 1.572 1.037; H 3.868 1.460 -2.503; H 5.028 0.456 -1.622; H 3.808 -0.302 -2.661; H 2.571 -0.971 0.813; H 2.975 -1.723 -0.736; H 4.250 -1.011 0.266"}}, {"species": "Si(OMe)3(SH)", "name": "trimethoxy(sulfanyl)silane", "formula": "C3H10O3SSi", "spin": "singlet", "starts_relaxed": {"by the learned potential": 32, "by DFT, until clearly higher": 3}, "in_PBE0-D3(BJ)": {"bonds_to_the_centre": [{"ligand": "OMe", "count": 3, "distances_Å": {"Si–O": 1.629}, "bond_order": 0.76, "relaxed_force_constant_N_per_m": 482, "ligand's_intrinsic_charge_e": -0.45}, {"ligand": "SH", "count": 1, "distances_Å": {"Si–S": 2.126}, "bond_order": 0.92, "relaxed_force_constant_N_per_m": 246, "ligand's_intrinsic_charge_e": -0.25}], "angles_degrees": {"O–Si–O": [107, 114], "O–Si–S": [107, 108, 114]}, "centre's_charge_e": {"intrinsic": 1.6, "Bader": 3.16}, "dipole_moment_D": 1.14, "highest_filled_level_eV": -7.5, "orbital_gap_eV": 7.25, "zero_point_energy_kJ_per_mol": 364.3, "entropy_at_298_K_J_per_mol_K": 467, "strongest_harmonic_infrared_bands_[cm⁻¹,km/mol]": [[742, 149], [847, 96], [1144, 603], [1215, 280], [3031, 167]], "atoms_Å": "Si 0.000 0.000 0.000; C 2.130 1.330 0.979; O 1.234 0.240 1.035; H 1.602 2.281 1.091; H 2.678 1.346 0.033; H 2.842 1.224 1.796; C -0.136 -2.594 0.663; O -0.768 -1.344 0.490; H 0.349 -2.920 -0.262; H 0.611 -2.549 1.459; H -0.900 -3.323 0.934; C -2.028 1.428 1.011; O -1.094 1.199 -0.027; H -1.524 1.669 1.951; H -2.650 2.274 0.720; H -2.663 0.553 1.167; S 0.846 -0.142 -1.945; H -0.339 0.028 -2.553"}}, {"species": "Me2C=CH2", "name": "isobutene", "formula": "C4H8", "smiles": "C=C(C)C", "spin": "singlet"}], "run_times": ["search over shapes, conformers and spins, with the learned potential OrbMol-v2, 3 runs (12 to 30 atoms): 18 to 234 s each on 4 vCPUs (AMD EPYC, Intel Xeon).", "PBE0-D3(BJ) relaxations and vibrations, in the DFT code (30 atoms): 189 s on 16 vCPUs (AMD EPYC).", "single points in four functionals, with PBE0's charges and bond orders, in the DFT code, 2 runs (30 atoms): 133 to 291 s each on 16 vCPUs (AMD EPYC).", "PBE0-D3(BJ) relaxations and vibrations, in the DFT code (18 atoms): 157 s on 8 vCPUs (AMD EPYC).", "single points in four functionals, with PBE0's charges and bond orders, in the DFT code (18 atoms): 115 s on 8 vCPUs (AMD EPYC).", "PBE0-D3(BJ) relaxations and vibrations, in the DFT code (12 atoms): 16 s on 4 vCPUs (AMD EPYC).", "single points in four functionals, with PBE0's charges and bond orders, in the DFT code (12 atoms): 53 s on 4 vCPUs (AMD EPYC).", "CCSD(T) in a triple-zeta basis, and MP2 in a quadruple-zeta one, in the DFT code, 2 runs (30 atoms): 54 to 59 s each on one H200.", "CCSD(T) in a triple-zeta basis, and MP2 in a quadruple-zeta one, in the DFT code (18 atoms): 364 s on 16 vCPUs (AMD EPYC).", "CCSD(T) in a triple-zeta basis, and MP2 in a quadruple-zeta one, in the DFT code (12 atoms): 16 s on 8 vCPUs (AMD EPYC).", "search for the saddle point, with the learned potential OrbMol-v2 (30 atoms): 992 s on 4 vCPUs (AMD EPYC).", "PBE0-D3(BJ) saddle search and vibrations, in the DFT code (30 atoms): 553 s on 16 vCPUs (AMD EPYC)."]}